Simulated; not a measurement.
{"formula": "Eu2Rh5B4", "space_group": "Fmmm", "property": "surface energy and work function", "of": {"face": "(0 0 1)", "terminations": ["2 B, with Eu at 0.14 Å beneath it as cut", "3 Rh, with 2 B at 1.46 Å beneath it as cut"]}, "method": {"name": "r²SCAN on a slab", "program": "dft", "known_error": "In our r²SCAN tests on four faces of Fe and Ni, work functions were 0.25 to 1.0 eV too low, and Fe's mean surface energy matched measurement; other magnets' are untested."}, "notes": ["The slab was started in the crystal's magnetic order, and no other was tried at the face.", "The surface stress is rough: in our test on one face of a metal, it went from 0.8 to 1.9 N/m with the mesh and the thickness.", "The moments are sizes, for each element's outermost atoms, however deep those lie. Each is within a sphere whose radius is about 0.4 of its atom's shortest bond, so a change in that bond at the face changes the value by that alone.", "The cut breaks 22.0 Eu–Rh (3.18 to 3.26 Å), 22.0 Rh–B (2.17 to 2.19 Å), 7.3 Rh–Rh (2.81 Å) and 3.7 Eu–Eu (3.20 Å) bonds per nm², for the two new faces together.", "The slab's two sides differ, so its energy and stress are their means, and any pair of numbers is in the order of the terminations.", "The slab is bare and stoichiometric. A learned potential (PET-OMat) chose its cut and starting positions, from which r²SCAN relaxed it, with its middle held. A reconstruction may have been missed, and no other thickness was tried.", "The remaining notes are on the crystal's structure and ground state.", "r²SCAN puts Eu's filled 4f levels too high, which narrows the gap of a compound of divalent Eu or closes it, and its volume can be 5% too small. It also binds trivalent Eu too weakly, by about 0.6 eV for each Eu atom beyond its usual error, in our test against measurement.", "r²SCAN can choose the wrong magnetic order in a metal."], "values": {"mean_surface_energy_J_per_m2": 2.29, "work_function_eV": [2.39, 4.27], "mean_tensile_surface_stress_averaged_over_directions_N_per_m": 1.0, "outer_atoms_move_out_from_slab_middle_A": [{"B": -0.25}, {"Rh": -0.14}], "moment_within_spheres_of_topmost_atoms_μB": [{"Eu": 6.83}, {"Eu": 6.61}], "their_moment_within_spheres_in_the_crystal_μB": [{"Eu": 6.69}, {"Eu": 6.69}]}, "structure": {"cell": {"a": 5.496, "b": 9.929, "c": 11.241}, "sites": [["Eu", "8i", 0, 0, 0.3575], ["Rh", "4a", 0, 0, 0], ["Rh", "8e", 0.25, 0.25, 0], ["Rh", "8f", 0.25, 0.25, 0.25], ["B", "16m", 0, 0.1618, 0.1296]], "relaxed_in": "r²SCAN", "starting_structure": "a measured one from the Crystallography Open Database", "slab": {"atoms": 22, "thickness_A": 11.2, "surface_cell": {"a": 5.5, "b": 5.67, "gamma": 61.0}}}, "ground_state": {"method": "r²SCAN", "program": "dft", "energy_above_hull_meV_per_atom": 0, "magnetic_order": "ferromagnetic"}, "notes_on_the_results": {"notes": ["Another cut of this face gives 2.22 J/m²."]}, "run_times": {"this_property": ["The learned potential PET-OMat, first guess at the structure, which DFT may not use (11 atoms): 6 s on 4 vCPUs (Intel Xeon).", "The learned potential PET-OMat, screening and relaxations of candidate slabs, 3 runs (at most 96 atoms): from 40 s (1 face) to 2.7 min (13 faces) on 16 vCPUs, summing to 5.3 min.", "r²SCAN relaxation in a fixed cell, 6 runs (spin-polarised, cell with vacuum, 5 steps): from 46 s (22 atoms, 49 k-points) to 5.4 min (66 atoms, 24 k-points) on 16 vCPUs (AMD EPYC), summing to 17 min.", "r²SCAN single point, 11 runs (spin-polarised): from 43 s (11 atoms, 1,200 k-points) to 5.8 min (66 atoms, 45 k-points, cell with vacuum) on 16 vCPUs (AMD EPYC), summing to 26 min.", "Together these used 13 vCPU-hours.", "These runs were for 6 cuts of its faces together."]}}